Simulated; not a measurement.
{"fragment": "SiHF3", "formula": "SiHF3", "face": "C54-TiSi₂(111)", "about": "Part of a network of reactions for the thermal atomic layer deposition of TiSi2 on itself. The slab was cut from the crystal at rev-vdW-DF2's lattice (a = 4.805, b = 8.267, c = 8.541 Å), and is 6.9 Å thick, with its lowest 42% of atoms held and Si outermost. In rev-vdW-DF2 it had the lowest surface energy of 26 endings of 9 low-index faces that aren't polar, each in its smallest cell, at chemical potentials midway between those of the film's equilibria with its two neighbouring solids. In rev-vdW-DF2's tests of this slab with Cl, CO and an adatom, a finer k-mesh than the energies' moved an energy of adsorption by up to 0.01 eV (1.1%), a wider cell (where the site was the same) by 0.006 eV (0.5%), and more held layers by 0.04 eV (3.5%), where the percentages are of those energies' mean size. The film is taken to be this form of the crystal, though it may grow in another, or be amorphous.", "method": "Plane-wave PAW DFT. rev-vdW-DF2 made the structures and vibrations, from starts that learned potentials proposed, and r²SCAN+rVV10, optB88-vdW and RPBE are single points on those structures. optB88-vdW is close kin to rev-vdW-DF2, so their agreement shows little, and RPBE has no dispersion, so it binds large fragments too weakly. A star marks what is adsorbed. Each fragment is alone in its cell on a clean face, where a film that grows is crowded and rough. Energies are electronic, with no zero-point energy unless they say so. The slab is Ti24Si48, with its lowest 30 atoms held, in a cell of 1.36 nm² by 25 Å, with a dipole correction. Its k-mesh is 2×2 shifted for structures and 3×3 for energies, which are extrapolated from a Gaussian smearing of 0.2 eV. Each energy had a search for lower electronic states. rev-vdW-DF2's also tested for a magnet, and the other methods have spin only where it found one. Free molecules and solids were relaxed in rev-vdW-DF2 too, in cells and meshes of their own, and each method has one cutoff for them and the slab. Atoms count as bonded within 1.22 times the sum of their covalent radii plus 0.1 Å, and hollows of different stacking aren't told apart. Wavenumbers are with the slab held still, so by the reduced mass the stretch of a bond to one of its atoms is too low, by up to about half where that atom is much the lighter.", "search": "The learned potential PET-MAD relaxed 112 starts, which were made by bringing the free molecule down onto the face, so a form that lies behind a barrier isn't among them. It then tried 64 changes to the lowest. Another learned potential relaxed 144 more starts. DFT relaxed 5 of the proposed structures.", "known_errors": ["Against 9 binding energies of H, O and small molecules on Ru, Rh and Ir, derived from measurements, the mean absolute error was 0.33 eV (29% of the mean size) in rev-vdW-DF2, 0.49 (43%) in r²SCAN+rVV10, 0.33 (29%) in optB88-vdW and 0.29 (25%) in RPBE. In rev-vdW-DF2, all of them were too strong. RPBE's error is mostly that of NH₃ and two alkanes, which it binds too weakly or not at all. In rev-vdW-DF2, 7 differences between them of over 0.2 eV (0.61 on average) were 25% off, and 100% had the right sign. So rev-vdW-DF2 missed our pass mark (0.2 eV and 25%, with differences under 50% off and 85% right in sign). Trends between faces are barely tested. No measured case had a halogen, a precursor or a large ligand, or was on Mo or a compound.", "A random 75 early fragments were searched again, about three times as hard and from another seed. In rev-vdW-DF2 that found a state over 0.1 eV lower (3% of a mean formation energy) in 6 of them, by at most 0.8 eV. The larger ones among them had had about 50 to 65 starts on PET-MAD, where later ones have 112."], "adsorption_energy_eV": {"reaction": "SiHF3(g) → SiHF3*", "rev-vdW-DF2": -0.19, "r²SCAN+rVV10": -0.21, "optB88-vdW": -0.25, "RPBE": 0.08, "range": "0.33 eV, 181% of their mean size (0.06 eV without RPBE)", "signs": "differ, but only by RPBE's"}, "formation_energy_eV": {"reaction": "3 HF(g) + SiH4(g) → SiHF3* + 3 H2(g)", "rev-vdW-DF2": -4.1, "r²SCAN+rVV10": -4.36, "optB88-vdW": -4.32, "RPBE": -3.44, "range": "0.92 eV, 23% of their mean size (0.26 eV without RPBE)", "signs": "agree"}, "desorption": {"about": "Whole, by detailed balance with an ideal gas, assuming that every collision sticks with no barrier, on 15 sites a nm². It may react sooner. The adsorbate's atoms vibrate harmonically on a rigid slab, with imaginary modes and those under 50 cm⁻¹ raised to that, which understates the entropy of what is loosely bound.", "°C": [200, 300, 400], "rev-vdW-DF2_zero_point_change_on_adsorbing_eV": 0.02, "free_energy_of_adsorption_at_10_Pa_eV": {"rev-vdW-DF2": [0.9, 1.12, 1.33], "r²SCAN+rVV10": [0.89, 1.1, 1.31], "optB88-vdW": [0.84, 1.05, 1.26]}, "log10_rate_constant_per_s": {"rev-vdW-DF2": [13.6, 13.7, 13.8], "r²SCAN+rVV10": [13.4, 13.6, 13.7], "optB88-vdW": [12.9, 13.2, 13.3], "range": [0.7, 0.5, 0.5]}, "unbound_at_this_structure_or_too_weakly_bound_for_a_rate_in": ["RPBE"]}, "in_rev-vdW-DF2": {"bonded": "no bond to the slab", "bonds_to_the_slab_Å": "none, and the nearest contact is 3.23 Å", "own_bonds_Å": {"F1–Si2": 1.59, "Si2–H3": 1.47, "Si2–F4": 1.59, "Si2–F5": 1.58}, "bader_charge_e": -0.05, "bader_charges_e": {"F1": -0.86, "Si2": 3.15, "H3": -0.65, "F4": -0.85, "F5": -0.84}, "work_function_eV": {"clean": 4.68, "with_it": 4.91}, "largest_move_of_a_slab_atom_Å": 0.01, "wavenumbers_cm-1": "6 19 21 34 36 37 286 290 398 798 801 806 940 947 2278", "structure_Å": "F1 0.00 0.00 2.85; Si2 -1.08 -1.06 3.32; H3 -2.20 -1.14 2.36; F4 -0.37 -2.47 3.46; F5 -1.61 -0.63 4.75"}, "doubts": ["Some of these results are doubtful; see the notes after them."], "notes_on_the_results": {"doubts": ["It has a pose 0.15 eV lower in rev-vdW-DF2 that counts as broken, though its Si–H distance is only 2.03 Å, so its energy depends on where a bond is taken to end.", "In DFT 3 of its 5 starts didn't stay whole, and the lowest of those became SiF3* + H*, so this minimum may be a high and short-lived one, whose energy is no guide to how strongly the face binds it."]}, "run_times": ["a search for a fragment's poses with the learned potential PET-MAD (77 atoms): 489 s on 16 vCPUs (AMD EPYC).", "relaxations with a learned potential, and not DFT (77 atoms): 21 s on one shared H100.", "rev-vdW-DF2 relaxation of a slab, 6 runs (72 to 77 atoms): 25 to 174 s each on 16 vCPUs (AMD EPYC).", "rev-vdW-DF2 single point on a slab, with a search for lower electronic states, 3 runs (72 to 77 atoms): 14 to 272 s each on 16 vCPUs (AMD EPYC).", "r²SCAN+rVV10 single point on a slab, with a search for lower electronic states, 2 runs (72 to 77 atoms): 85 to 164 s each on 16 vCPUs (AMD EPYC).", "optB88-vdW single point on a slab, with a search for lower electronic states, 2 runs (72 to 77 atoms): 27 to 53 s each on 16 vCPUs (AMD EPYC).", "RPBE single point on a slab, with a search for lower electronic states, 2 runs (72 to 77 atoms): 19 to 43 s each on 16 vCPUs (AMD EPYC).", "rev-vdW-DF2 force constants of an adsorbate by finite differences in the DFT code (77 atoms): 418 s on 16 vCPUs (AMD EPYC)."]}